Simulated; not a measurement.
{"property": "core-level binding energies and their shifts (XPS)", "surface": "bare NiSi(010), in the setting Pnma, whose b is the shortest axis", "species": "SF4 (sulfur tetrafluoride), after a reaction on the surface. It is split into F2S (bonded to the surface's Ni) and 2 × F (bonded to the surface's Si). Within the adsorbate 2 S–F bonds opened.", "structure_from": "r²SCAN+rVV10 in our DFT code relaxed it, after a search with a learned potential. That search was for the whole adsorbate and met this product on the way, so other products may lie lower, and the barrier to it wasn't calculated. In that functional it lies at -5.68 eV from the clean slab and the free adsorbate.", "series": ["Core levels of the products of the adsorption of fluorinating gases on bare NiSi(010), in the setting Pnma, whose b is the shortest axis, changing the gas", "Core levels of the products of the adsorption of compounds of S on bare NiSi(010), in the setting Pnma, whose b is the shortest axis, changing the ligands", "Core levels of the products of the adsorption of the compounds MF4 on bare NiSi(010), in the setting Pnma, whose b is the shortest axis, changing the central atom M", "Core levels of the products of the adsorption of SF4 on bare silicides and aluminides, changing the compound"], "slab": "The slab was cut from the bulk crystal, with 5 atomic layers. The lowest 2 are held at the bulk's places. Here its cell has 40 Ni, 40 Si, S and 4 F in all, on 1.13 nm², which makes 0.89 of the added species per nm². This five-layer slab takes a (1×2) distortion of up to 0.5 Å, which is calculated and not a measured one, and an adsorbate can change it. The clean face is metastable, as a rearranged form of a slab of 80 atoms lies about 0.1 eV lower in r²SCAN+rVV10.", "definition": "A binding energy is the energy that takes one electron out of that atom's core shell, with the other electrons relaxed and the nuclei held, as in the main line of an X-ray photoelectron spectrum (XPS). It counts from the Fermi level. For a shift from a gas, the clean face's work function is added. A shift is this line less the other, so that a positive one is a higher binding energy. Its initial-state part is the change in the depth of the shell's Kohn–Sham level without a hole, and its final-state part is the rest, which is negative where the hole is better screened. Satellites, multiplets and vibrations are left out.", "method": "Plane-wave PAW DFT in VASP 6.6.1, in r²SCAN, RPBE and PBEsol, all on that one structure, with a cutoff of 450 eV, real-space projectors, Gaussian smearing of 0.15 eV, a shifted 3×3 mesh, and the Coulomb kernel cut off across the vacuum. The PAW files are Ni, Si_GW, S_GW and F. Each energy is the difference of two self-consistent total energies, with and without the hole (ΔSCF). The hole is spherical and has no spin, and the rest of the core is frozen. The runs have no spin. The electron goes to the Fermi level. Our own classical correction, for a charge and its mirror image with the calculated dipole, takes out the repulsion of the hole's periodic images. Charges are Bader's, from critic2, and count the hole's own. They're only a rough guide to a shift, since a hole makes its atom's basin swell, and the border between two atoms of one element moves easily. So a species' gain of Bader electrons overstates what the hole draws from the slab, most of all where its atom is bonded to the surface. A bond here is a distance within about 0.4 Å of the sum of two covalent radii.", "scale": "The calculation gives only differences, so each functional is made to match one measured line of each element, which no shift depends on: S 2p3/2 at 170.2 eV in H2S gas (as given by Jolly, 1980); F 1s at 694.31 eV in HF gas (as given by Beach, 1985); Ni 2p3/2 at 852.8 eV from the Fermi level in NiAl (as given by Hsu et al., 1988); Si 2p3/2 at 107.1 eV in SiH4 gas (our estimate from the 107.3 eV that Ozaki et al., 2016 give for Si 2p, which we take for the doublet's centre).", "known_errors": "Our lab check was on faces of metals, clean and with atoms or small molecules. r²SCAN missed 19 measured shifts of the substrate's own top atoms by 0.07 eV on average, or 20% of their mean size (RPBE by 0.06 eV and PBEsol by 0.06 eV), and by 0.1 at most, and had the right sign in 15 of the 15 of 0.2 eV or more. It missed 34 binding energies by 0.20 eV on average, or 0.05% (RPBE by 0.26 eV and PBEsol by 0.27 eV), and by 0.7 at most. In a change of those from one species or surface to another it missed by 0.29 eV, or 23% of the changes' mean size. That met our own marks. It had no case like this one, with such a species on this sort of substrate, so these values' errors may be larger. The scale of Ni is set in a metallic crystal, and carries over to other materials less well. On such scales r²SCAN's binding energies of gases were off from measurements by -0.1 to +0.1 eV for Sn, -1.2 to -0.3 eV for Ti, -1.1 to -0.3 eV for Cr, +0.3 to +0.4 eV for Fe and +0.2 to +0.9 eV for Co (at most 0.3%), and no other element was tested. A distance between such a line and another element's has that error too, and shifts between like compounds should be surer. On the molecules by which we chose the PAW files, r²SCAN's shifts differed on average from those of all-electron PySCF, whose whole core relaxes, by 0.29 eV for S (6%; 6 molecules; 0.05 eV in the final-state part alone), 0.03 eV for F (3%; 8 molecules; 0.01 eV in the final-state part alone), 0.08 eV for Ni (8%; 3 molecules; 0.23 eV in the final-state part alone) and 0.18 eV for Si (7%; 6 molecules; 0.11 eV in the final-state part alone). In tests on Al, Cu or Ru, a line moved by 0.02 eV on average and 0.07 at most with the holes twice as far apart, at the same coverage (6 holes, in PBEsol); by 0.01 eV on average and 0.02 at most with a finer k-mesh (6 holes, in PBEsol); by 0.04 eV on average and 0.14 at most with a cutoff of 600 eV and exact projectors (6 holes, in r²SCAN). At the top of a tall species the holes' distance moved one by 0.11 eV. No thicker slab of a metal was tested. No shift of a surface species from a free molecule was checked against measurements, and such a one also has the error of the face's vacuum level. The lines are for this coverage, and include the field of the species in the other cells. In three PBEsol tests outside metals, a quarter of the coverage moved a line by 0.14 to 0.37 eV, or 14 to 27% of the species' change to the vacuum level. A line also depends on its structure: bonds 0.02 Å shorter moved one molecule's Hf 4f by 0.22 eV.", "substrate": {"about": "Its own lines are of a hole in a supercell of 96 atoms of the bulk crystal, at the slab's calculated lattice. The scales' crystals have lattices of their own, so even a pure metal's line can differ a little from the one that sets its scale.", "binding_energy_eV": {"Ni 2p3/2": {"r²SCAN": 853.74, "RPBE": 853.68, "PBEsol": 853.66}, "Si 2p3/2": {"r²SCAN": 99.57, "RPBE": 99.68, "PBEsol": 99.77}}, "clean_face's_work_function_eV": {"r²SCAN": 4.72, "RPBE": 4.54, "PBEsol": 4.73}, "work_function_with_the_species_in_r²SCAN_eV": 5.32}, "lines": [{"line": "S 2p3/2", "atom": "S1", "which_is": "S in F2S, bonded to 2 F, and to Ni of the surface", "atoms_like_it_with_itself": 1, "bond_lengths_ang": {"F": [1.62, 1.63], "surface Ni": [2.1]}, "height_over_the_clean_face's_outermost_heavy_atom_ang": 1.9, "binding_energy_eV": {"r²SCAN": 164.86, "RPBE": 164.77, "PBEsol": 164.82}, "shifts": [{"from": "free SF4's S bonded to 4 F", "eV": {"r²SCAN": -7.82, "RPBE": -7.69, "PBEsol": -7.5}, "initial-state_part_in_r²SCAN_eV": -3.28, "final-state_part_in_r²SCAN_eV": -4.54}], "in_r²SCAN": {"bader_charge_without_and_with_the_hole_e": [1.16, 0.75], "species'_gain_of_bader_electrons_with_the_hole": 1.04, "correction_for_the_hole's_images_already_included_eV": 0.0}}, {"line": "F 1s", "atom": "F2", "which_is": "F, bonded to Si of the surface", "atoms_like_it_with_itself": 2, "bond_lengths_ang": {"surface Si": [1.6]}, "height_over_the_clean_face's_outermost_heavy_atom_ang": 1.5, "binding_energy_eV": {"r²SCAN": 685.0, "RPBE": 684.95, "PBEsol": 685.02}, "shifts": [{"from": "free SF4's F bonded to S (the mean of 4 such atoms, at 693.94 eV in r²SCAN, which lie from 692.80 to 695.08)", "eV": {"r²SCAN": -4.22, "RPBE": -4.22, "PBEsol": -4.14}, "initial-state_part_in_r²SCAN_eV": -1.65, "final-state_part_in_r²SCAN_eV": -2.57}], "in_r²SCAN": {"bader_charge_without_and_with_the_hole_e": [-0.86, -0.07], "species'_gain_of_bader_electrons_with_the_hole": 0.3, "range_of_the_like_atoms'_initial-state_shifts_from_this_one_eV": [0.0, 0.13], "correction_for_the_hole's_images_already_included_eV": -0.01}}, {"line": "F 1s", "atom": "F3", "which_is": "F in F2S, bonded to S", "atoms_like_it_with_itself": 1, "bond_lengths_ang": {"S": [1.63]}, "height_over_the_clean_face's_outermost_heavy_atom_ang": 3.1, "binding_energy_eV": {"r²SCAN": 684.86, "RPBE": 684.82, "PBEsol": 684.89}, "shifts": [{"from": "free SF4's F bonded to S (the mean of 4 such atoms, at 693.94 eV in r²SCAN, which lie from 692.80 to 695.08)", "eV": {"r²SCAN": -4.36, "RPBE": -4.35, "PBEsol": -4.27}, "initial-state_part_in_r²SCAN_eV": -0.88, "final-state_part_in_r²SCAN_eV": -3.48}], "in_r²SCAN": {"bader_charge_without_and_with_the_hole_e": [-0.64, 0.01], "species'_gain_of_bader_electrons_with_the_hole": 0.8, "correction_for_the_hole's_images_already_included_eV": -0.05}}, {"line": "F 1s", "atom": "F4", "which_is": "F in F2S, bonded to S", "atoms_like_it_with_itself": 1, "bond_lengths_ang": {"S": [1.62]}, "height_over_the_clean_face's_outermost_heavy_atom_ang": 2.7, "binding_energy_eV": {"r²SCAN": 685.26, "RPBE": 685.17, "PBEsol": 685.23}, "shifts": [{"from": "free SF4's F bonded to S (the mean of 4 such atoms, at 693.94 eV in r²SCAN, which lie from 692.80 to 695.08)", "eV": {"r²SCAN": -3.96, "RPBE": -4.0, "PBEsol": -3.93}, "initial-state_part_in_r²SCAN_eV": -0.51, "final-state_part_in_r²SCAN_eV": -3.45}], "in_r²SCAN": {"bader_charge_without_and_with_the_hole_e": [-0.67, -0.01], "species'_gain_of_bader_electrons_with_the_hole": 0.76, "correction_for_the_hole's_images_already_included_eV": -0.03}}, {"line": "Ni 2p3/2", "atom": "Ni5", "which_is": "surface Ni bonded to 4 Si, and to S of the species", "atoms_like_it_with_itself": 1, "bond_lengths_ang": {"Si": [2.27, 2.28, 2.34, 2.38], "species S": [2.1]}, "height_over_the_clean_face's_outermost_heavy_atom_ang": 0.2, "binding_energy_eV": {"r²SCAN": 853.55, "RPBE": 853.49, "PBEsol": 853.48}, "shifts": [{"from": "the substrate's own line", "eV": {"r²SCAN": -0.19, "RPBE": -0.19, "PBEsol": -0.19}, "initial-state_part_in_r²SCAN_eV": -0.18, "final-state_part_in_r²SCAN_eV": -0.01}], "in_r²SCAN": {"bader_charge_without_and_with_the_hole_e": [-0.36, -0.03], "correction_for_the_hole's_images_already_included_eV": 0.0}}, {"line": "Si 2p3/2", "atom": "Si6", "which_is": "surface Si bonded to 4 Ni and Si, and to F of the species", "atoms_like_it_with_itself": 2, "bond_lengths_ang": {"Ni": [2.26, 2.38, 2.42, 2.43], "Si": [2.48], "species F": [1.61]}, "height_over_the_clean_face's_outermost_heavy_atom_ang": 0.1, "binding_energy_eV": {"r²SCAN": 100.07, "RPBE": 100.11, "PBEsol": 100.2}, "shifts": [{"from": "the substrate's own line", "eV": {"r²SCAN": 0.5, "RPBE": 0.44, "PBEsol": 0.43}, "initial-state_part_in_r²SCAN_eV": 0.21, "final-state_part_in_r²SCAN_eV": 0.29}], "in_r²SCAN": {"bader_charge_without_and_with_the_hole_e": [1.05, 0.4], "range_of_the_like_atoms'_initial-state_shifts_from_this_one_eV": [0.0, 0.09], "correction_for_the_hole's_images_already_included_eV": 0.0}}], "agreement_of_the_functionals": {"shifts_whose_sign_they_agree_on": 6, "shifts_whose_sign_they_disagree_on": 0, "their_mean_span": "0.11 eV, or 3% of the shifts' mean size"}, "clean_face's_top_atoms'_binding_energies_in_r²SCAN_eV": ["Si bonded to 4 Ni and Si, 0.0 Å deep: 98.99", "Ni bonded to 4 Si, 0.0 Å deep: 852.90", "Si bonded to 5 Ni, 0.0 Å deep: 99.49", "Ni bonded to 5 Si, 0.1 Å deep: 852.82", "Ni bonded to 6 Si, 1.4 Å deep: 853.49", "Si bonded to 6 Ni and Si, 1.7 Å deep: 99.35", "Ni bonded to 6 Si, 2.0 Å deep: 853.55"], "structure": {"about": "In Å, with z along the outward normal. The atoms with lines are numbered, and the rest of the species and the slab's nearest atoms follow.", "cell_ang": [[10.179, 0.0, 0.0], [0.0, 11.095, 0.0], [0.0, 0.0, 20.0]], "atoms": ["S1 0.00 0.00 0.00", "F2 3.15 1.42 -0.32", "F3 0.99 0.30 1.25", "F4 -0.72 -1.20 0.82", "Ni5 1.02 -0.73 -1.69", "Si6 0.21 3.46 -1.74", "F 0.58 2.91 -0.28", "Si 2.73 0.76 -1.73", "Ni -1.49 4.93 -1.90", "Si 1.98 -1.64 -3.54", "Si -0.38 0.18 -3.33", "Ni -1.35 2.39 -3.18", "Si 0.32 -2.98 -1.97", "Ni 1.06 5.71 -2.01", "Ni 1.19 1.83 -3.27", "Si 2.07 4.03 -3.28", "Ni -1.44 -1.43 -2.01", "Ni 3.60 -1.46 -1.99", "Si -2.35 0.74 -1.90", "Si -0.52 5.90 -3.60", "Ni 3.69 2.41 -3.30", "Si 0.23 2.93 -5.06", "Si 5.27 3.52 -1.93", "Ni 1.09 -0.21 -5.13", "Si 4.59 0.20 -3.28", "Si -2.96 4.03 -3.31"]}, "run_times": ["the ground state of a slab in VASP, in PBEsol and then RPBE and then r²SCAN (85 atoms): 1,193 s on 16 vCPUs (AMD EPYC).", "a core hole of a slab in VASP, in PBEsol and then RPBE and then r²SCAN, 6 runs (85 atoms): 1,137 to 2,416 s each on 16 vCPUs (AMD EPYC, Intel Xeon)."]}